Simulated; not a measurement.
{"formula": "La3Pd4Al7", "space_group": "C2/m", "property": "Bader charges", "method": {"name": "r²SCAN, with Bader's analysis of the density", "program": "our DFT code", "known_error": "In our tests on over 100 crystals, our DFT code's and VASP's mean charges of an element differed by 0.01 e in the median, and by about 0.3 e at most, in perchlorates, where our DFT code's match a calculation with all the electrons."}, "notes": ["Sites are numbered by element in the order of the structure's list, and are given only where an element's atoms differ by 0.05 e or more.", "A Bader charge is not an oxidation state: in a salt it's usually smaller, and in an alloy it also counts how the atoms share the space.", "Our own script averages the atoms' charges, and gives any maximum of the density on a bond between two like atoms of a non-metal or metalloid to those atoms.", "Electrons between the atoms, as in an electride, count as an atom's unless the density has a maximum there."], "structure": {"cell": {"a": 15.838, "b": 4.389, "c": 9.645, "beta": 124.09}, "sites": [["La", "2a", 0, 0, 0], ["La", "4i", 0.3067, 0, 0.3066], ["Pd", "4i", 0.1169, 0, 0.8435], ["Pd", "4i", 0.3402, 0, 0.7124], ["Al", "2c", 0, 0, 0.5], ["Al", "4i", 0.1474, 0, 0.4205], ["Al", "4i", 0.3195, 0, 0.9794], ["Al", "4i", 0.4963, 0, 0.7055]], "relaxed_in": "r²SCAN", "starting_structure": "a calculated one from the Alexandria database"}, "values": {"mean_charges_e": {"La": 1.41, "Pd": -2.29, "Al": 0.7}, "charges_of_unlike_sites_e": {"La1": 1.55, "La2": 1.34, "Pd1": -2.24, "Pd2": -2.33, "Al1": 0.09, "Al2": 0.68, "Al3": 0.96, "Al4": 0.77}, "mean_basin_volumes_Å3": {"La": 21.6, "Pd": 28.4, "Al": 14.2}}, "ground_state": {"method": "r²SCAN", "program": "our DFT code", "energy_above_hull_meV_per_atom": 48, "magnetic_order": "none"}, "run_times": {"this_property": ["Our DFT code, r²SCAN single point with Bader charges (14 atoms, 375 k-points): 23 s on 16 vCPUs (AMD EPYC)."]}}